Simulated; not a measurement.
{"title": "HF breaking its H–F bond, on bare Cu(100)", "sort": "an etchant's dissociation", "process": "chemical etching, by neutral molecules or atoms in a vacuum, with no ions, light or solvent", "equation": "the surface + HF(g) → F (on 2 Cu) + H (on 2 Cu)", "notation": "A star marks an atom that is bound to the rest of the solid, a dot a dangling bond, and (g) one molecule or atom in the gas.", "surface": "bare Cu(100).", "molecules": ["HF, hydrogen fluoride"], "series": [{"series": "A molecule breaks one of its bonds on a bare surface (the surface: bare Cu(100))", "what_changes": "the etchant", "here": "HF"}, {"series": "A molecule breaks one of its bonds on a bare surface (the etchant: HF)", "what_changes": "the surface and its site", "here": "bare Cu(100)"}], "method": {"slab": "The slab was cut from the bulk crystal, with 4 atomic layers. The lowest 2 are held at the bulk's places. For this record DFT relaxed all but the 32 held atoms of the slab's 64 (Cu₆₄), in a periodic cell of 10.07 by 10.07 Å at 90° (1.01 nm²) that is 20 Å high.", "dft": "Plane-wave PAW DFT, with a cutoff of 570 eV (around which the plane waves fade out), a 4×4 mesh of k-points shifted from Γ by 0.5 and 0.5 of a step, Gaussian smearing of 0.2 eV and a dipole correction. Each gas is one molecule in a box, at the same cutoff. Structures were converged on r²SCAN+rVV10's own forces, to 0.03 eV/Å unless a doubt says otherwise, by our optimiser, in which a learned potential only chooses the next point. Each energy is then a single point with a search for lower electronic states, magnetic ones included. The values in rev-vdW-DF2 and RPBE are such single points on r²SCAN+rVV10's structures, and not those methods' own minima or saddles. RPBE has no dispersion term, so can put a state that dispersion binds, as it does a large adsorbed molecule, far too high.", "search": "Paths were searched with the potential PET-MAD (PET-MAD-S 1.6, learned from r²SCAN without spin), with D3(BJ) added. From 2 choices of reacting atoms it relaxed 102 poses with the bonds half made, tried to climb from 8 of them to saddles, and drove the bonds from 10 other starts, and found 18 paths, repeats included. 3 of the lowest paths were then tried in DFT. The record gives one that runs downhill from the gas if there is one, and otherwise the lowest, preferring those without side reactions. Each saddle has a negative curvature in DFT, and was followed down on both sides. A lower path, or another reaction altogether, may exist. Any barrier between the gas and the path's start wasn't searched for in DFT. Beside those counts, a second search from 28 new starts, with another learned potential, offered DFT two further paths. The lowest product was sought from poses of the whole gas, and then by 412 relaxations in another learned potential, with the fragments set down at random sites or as in like cases' products. DFT relaxed 4 of the forms that those searches gave. The times that are listed leave out those searches' runs on the potentials.", "zero_point_terms": "They are harmonic, from the vibrations of 4 atoms at and around the reacting bonds, with all the others held.", "warnings": "The optimiser's points go through the program's interface for dynamics, which can warn of a trajectory's energy whenever the search jumps to an unrelated structure. A real change of electronic state at a given structure shows against its single point, and is then listed as a doubt."}, "known_errors": ["This sort of step hasn't been checked against measurements. Where 17 saddles from the same search were set against experiments, mostly for small molecules on silicon and metals, r²SCAN+rVV10's energy from the gas was off by 0.38 eV on average (70% of their mean size), and too low in 16. In a related check of 14 measured bonds of H, O, Cl and I atoms to metals, r²SCAN+rVV10 overbound by a mean 12% (28% in the four with a halogen), where RPBE erred by 5%.", "In a random 44 steps with a whole barrier, a harder search from another seed moved that by a mean 0.04 eV (3%), and lowered no highest saddle by over 0.05 eV, but in two it found only a barrier 0.3 or 0.5 eV (5 or 48%) higher. Of eight with a partial or stray path, it lowered one by 1.05 eV (75% of those barriers' mean). Of 11 with no barrier, it gave a saddle in one. ", "Energies are electronic ones, extrapolated to no smearing, with no zero-point, thermal or entropy terms and no spin–orbit coupling. They hold for this slab and coverage, and the slab's size wasn't varied for this case."], "reacting_bonds": {"mechanism_searched": "One H–F bond parts. The halves were drawn towards open atoms of the surface, but are free to end anywhere, or to part further.", "site_and_mechanism": "with F drawn to Cu and H to Cu", "bonds_to_break": ["F65–H66"], "pairs_that_the_search_drew_together": ["Cu49–F65", "Cu50–H66"]}, "outcome": "One saddle was found on the path. The lowest product found is F (on 4 Cu) + H (on 4 Cu).", "values": [{"quantity": "barrier", "definition": "The energy of the saddle less that of the path's start.", "eV": {"r²SCAN+rVV10": 0.46, "rev-vdW-DF2": 0.56, "RPBE": 0.78}, "agreement": "The slab's 2 methods with dispersion span 0.10 eV, or 22% of r²SCAN+rVV10's value.", "zero_point_term_to_add_eV": {"r²SCAN+rVV10": -0.15}}, {"quantity": "saddle's energy from the gas", "definition": "The energy of the saddle less that of the reactants apart. It's negative where the saddle lies below the gas's level.", "eV": {"r²SCAN+rVV10": 0.21, "rev-vdW-DF2": 0.41, "RPBE": 0.81}, "agreement": "The slab's 2 methods with dispersion agree on the sign, and span 0.20 eV, or 95% of r²SCAN+rVV10's value. RPBE, without dispersion, has the same sign as r²SCAN+rVV10.", "zero_point_term_to_add_eV": {"r²SCAN+rVV10": -0.14}}, {"quantity": "reverse barrier", "definition": "The energy of the saddle less that of the path's end.", "eV": {"r²SCAN+rVV10": 0.96, "rev-vdW-DF2": 0.76, "RPBE": 0.76}, "agreement": "The slab's 2 methods with dispersion span 0.20 eV, or 21% of r²SCAN+rVV10's value.", "zero_point_term_to_add_eV": {"r²SCAN+rVV10": -0.09}}, {"quantity": "largest rise", "definition": "Each method's own largest rise from one state to a later one, between the reactants and the products, among the states that it calculated. In r²SCAN+rVV10 it's from the path's start to the saddle.", "eV": {"r²SCAN+rVV10": 0.46, "rev-vdW-DF2": 0.56, "RPBE": 0.81}, "agreement": "The slab's 2 methods with dispersion span 0.10 eV, or 22% of r²SCAN+rVV10's value.", "zero_point_term_to_add_eV": {"r²SCAN+rVV10": -0.15}}, {"quantity": "adsorption energy", "definition": "The energy of the path's start less that of the reactants apart. It's negative where the gas binds, before it reacts. Only places near the reacting sites were searched.", "eV": {"r²SCAN+rVV10": -0.25, "rev-vdW-DF2": -0.15, "RPBE": 0.03}, "agreement": "The slab's 2 methods with dispersion agree on the sign, and span 0.10 eV, or 40% of r²SCAN+rVV10's value.", "zero_point_term_to_add_eV": {"r²SCAN+rVV10": 0.01}}, {"quantity": "reaction energy", "definition": "The energy of the path's end less that of the reactants apart. It's negative where the step releases energy. The product is the minimum in which this path ends, and may not be the lowest.", "eV": {"r²SCAN+rVV10": -0.75, "rev-vdW-DF2": -0.35, "RPBE": 0.05}, "agreement": "The slab's 2 methods with dispersion agree on the sign, and span 0.40 eV, or 53% of r²SCAN+rVV10's value. RPBE, without dispersion, has the opposite sign to r²SCAN+rVV10.", "zero_point_term_to_add_eV": {"r²SCAN+rVV10": -0.04}}, {"quantity": "reaction energy to the lowest product found", "definition": "The energy of the same bond's splitting, to the lowest product of a separate search over sites and conformers, which a learned potential proposed and DFT relaxed. No path to that product was calculated. This case's series take this value. In it F65 is bonded to Cu56, Cu53, Cu52 and Cu49; H66 is bonded to Cu54, Cu55, Cu50 and Cu51.", "eV": {"r²SCAN+rVV10": -0.83, "rev-vdW-DF2": -0.38, "RPBE": 0.04}, "agreement": "The slab's 2 methods with dispersion agree on the sign, and span 0.45 eV, or 54% of r²SCAN+rVV10's value. RPBE, without dispersion, has the opposite sign to r²SCAN+rVV10."}], "rate_constants": {"about": "log₁₀ of rates in s⁻¹ over one saddle at one site, by harmonic transition-state theory. Each takes its method's energies, and r²SCAN+rVV10's quantum vibrations of the atoms that the zero-point terms cover, with those under 50 cm⁻¹ raised to that. The spread is that of the methods with dispersion. It isn't the whole error, since tunnelling, other paths, anharmonic motion and the other atoms' entropy are left out. None is given where a barrier is too low for the theory, or from a molecule that the method binds by under 3kT. They haven't been checked against measurements, and aren't rates of growth or etching.", "tables": [{"of": "From the gas over the saddle. It's for a free site and an ideal gas at 1 Torr, and holds while adsorbed molecules mostly desorb again. None is given where they would mostly fill the site.", "rates": [{"celsius": 25, "log10_per_second": {"r²SCAN+rVV10": 1.9, "rev-vdW-DF2": -1.4, "RPBE": -8.2}, "spread_in_decades": 3.3}, {"celsius": 250, "log10_per_second": {"r²SCAN+rVV10": 2.5, "rev-vdW-DF2": 0.6, "RPBE": -3.3}, "spread_in_decades": 1.9}, {"celsius": 600, "log10_per_second": {"r²SCAN+rVV10": 2.9, "rev-vdW-DF2": 1.8, "RPBE": -0.5}, "spread_in_decades": 1.1}]}, {"of": "From the path's start over the saddle. The molecule can desorb instead, so this doesn't rank gases by how readily they react.", "rates": [{"celsius": 25, "log10_per_second": {"r²SCAN+rVV10": 6.4, "rev-vdW-DF2": 4.7, "RPBE": null}, "spread_in_decades": 1.7}, {"celsius": 250, "log10_per_second": {"r²SCAN+rVV10": 8.5, "rev-vdW-DF2": 7.6, "RPBE": null}, "spread_in_decades": 0.9}, {"celsius": 600, "log10_per_second": {"r²SCAN+rVV10": 9.7, "rev-vdW-DF2": null, "RPBE": null}}]}, {"of": "Backwards from the path's end over the saddle.", "rates": [{"celsius": 25, "log10_per_second": {"r²SCAN+rVV10": -2.2, "rev-vdW-DF2": 1.2, "RPBE": 1.2}, "spread_in_decades": 3.4}, {"celsius": 250, "log10_per_second": {"r²SCAN+rVV10": 4.3, "rev-vdW-DF2": 6.2, "RPBE": 6.3}, "spread_in_decades": 1.9}, {"celsius": 600, "log10_per_second": {"r²SCAN+rVV10": 7.8, "rev-vdW-DF2": 9.0, "RPBE": 9.0}, "spread_in_decades": 1.2}]}]}, "states": {"about": "All of these are r²SCAN+rVV10's, unless a key names another method. An atom's number is its place in the cell, and a bonded neighbour is any atom within about 1.3 times the sum of the covalent radii, which at a saddle can be a mere contact. Energies count from the surface before the step, with any arriving gas far away. An imaginary wavenumber is from DFT's curvature along a direction that the optimiser's model gave, so its size is a lower limit. Stiff vibrations are the harmonic ones above 1300 cm⁻¹, of the atoms around the reacting bonds alone. Where a molecule has no bound empty level, its LUMO is a state of its box. A d band's centre is taken from 10 eV below the Fermi level to 5 eV above. The dipole is the whole cell's, and is positive where its positive end is on top.", "in_order": [{"state": "the surface before the step", "is": "a minimum", "bonded_neighbours_Å": {"Cu49": "8 Cu at 2.49 to 2.52", "Cu50": "8 Cu at 2.49 to 2.52"}, "bader_charges_e": {"Cu49": -0.02, "Cu50": -0.02}, "work_function_eV": 4.66, "d_band_centres_from_the_fermi_level_eV": {"Cu49": -2.52, "Cu50": -2.52}, "dipole_e_Å": 0.01}, {"state": "the arriving gas", "is": "a molecule of HF", "lengths_Å": {"F65–H66": 0.92}, "stiff_vibrations_per_cm": [4095], "bonded_neighbours_Å": {"F65": "H66 0.92", "H66": "F65 0.92"}, "bader_charges_e": {"F65": -0.72, "H66": 0.72}, "homo_lumo_gap_eV": {"r²SCAN+rVV10": 9.73}}, {"state": "the path's start", "is": "a minimum", "energy_eV": -0.25, "lengths_Å": {"F65–H66": 0.94, "Cu49–F65": 2.87, "Cu50–H66": 2.62}, "stiff_vibrations_per_cm": [3633], "bonded_neighbours_Å": {"Cu49": "8 Cu at 2.48 to 2.54", "Cu50": "8 Cu at 2.48 to 2.52", "F65": "H66 0.94", "H66": "F65 0.94"}, "bader_charges_e": {"Cu49": 0.03, "Cu50": -0.06, "F65": -0.76, "H66": 0.67, "sum over the atoms from the gas": -0.08}, "work_function_eV": 4.95, "dipole_e_Å": -0.15}, {"state": "the saddle", "is": "a saddle", "energy_eV": 0.21, "lengths_Å": {"F65–H66": 1.28, "Cu49–F65": 2.15, "Cu50–H66": 1.85}, "imaginary_wavenumber_per_cm": 1159, "bonded_neighbours_Å": {"Cu49": "F65 2.15, 8 Cu at 2.46 to 2.65", "Cu50": "H66 1.85, 8 Cu at 2.47 to 2.59", "F65": "Cu49 2.15, Cu53 2.16", "H66": "Cu54 1.84, Cu50 1.85"}, "bader_charges_e": {"Cu49": 0.18, "Cu50": 0.01, "F65": -0.69, "H66": 0.2, "sum over the atoms from the gas": -0.49}, "work_function_eV": 4.89, "dipole_e_Å": -0.12, "other_bonds_since_the_reactants": "Cu53–F65 and Cu54–H66 formed"}, {"state": "the path's end", "is": "a minimum", "energy_eV": -0.75, "lengths_Å": {"F65–H66": 3.0, "Cu49–F65": 1.95, "Cu50–H66": 1.63}, "bonded_neighbours_Å": {"Cu49": "F65 1.95, 8 Cu at 2.47 to 2.66", "Cu50": "H66 1.63, 8 Cu at 2.49 to 2.57", "F65": "Cu53 1.95, Cu49 1.95", "H66": "Cu50 1.63, Cu54 1.63"}, "bader_charges_e": {"Cu49": 0.26, "Cu50": 0.11, "F65": -0.72, "H66": -0.28, "sum over the atoms from the gas": -1.0}, "work_function_eV": 4.98, "dipole_e_Å": -0.19, "other_bonds_since_the_reactants": "Cu53–F65 and Cu54–H66 formed"}]}, "structures": {"about": "Positions in Å of the reacting groups and the atoms that hold them, with the vacuum along +z. The minima and saddles are r²SCAN+rVV10's. The slab is periodic in its plane, so two bonded atoms may be printed a cell apart.", "the path's start": "Cu49 5.02 5.04 11.32; Cu50 5.04 7.56 11.31; Cu53 7.56 5.04 11.32; Cu54 7.55 7.56 11.31; F65 6.30 5.58 13.84; H66 6.30 6.31 13.24", "the saddle": "Cu49 4.97 5.00 11.37; Cu50 5.06 7.58 11.33; Cu53 7.62 5.00 11.37; Cu54 7.53 7.58 11.33; F65 6.29 5.55 12.98; H66 6.30 6.66 12.34", "the path's end": "Cu49 4.96 5.03 11.41; Cu50 5.05 7.60 11.37; Cu53 7.62 5.03 11.41; Cu54 7.54 7.60 11.37; F65 6.29 4.69 12.79; H66 6.29 7.67 12.43"}, "run_times": ["search for the step's paths with the learned potential PET-MAD and D3(BJ) (66 atoms): 724 s on 16 vCPUs (AMD EPYC).", "starts for a second search with the learned potential PET-MAD and D3(BJ) (66 atoms): 214 s on 8 vCPUs (AMD EPYC).", "searches for saddles and their ends with a learned potential, and not DFT (66 atoms): 7 s on one shared H100.", "single points on a second search's paths with the learned potential PET-MAD and D3(BJ) (66 atoms): 36 s on 4 vCPUs (Intel Xeon).", "r²SCAN+rVV10 relaxation, with the learned potential PET-MAD choosing the steps, 7 runs (64 to 66 atoms): 107 to 477 s each on 16 vCPUs (AMD EPYC, AMD EPYC 9755, Intel Xeon, Intel Xeon 6975P-C).", "r²SCAN+rVV10 single point, with a search for lower electronic states, 10 runs (64 to 66 atoms): 462 to 1,112 s each on 16 vCPUs (AMD EPYC, AMD EPYC 9755, Intel Xeon, Intel Xeon Platinum 8488C).", "r²SCAN+rVV10 relaxation of a molecule in the DFT code, with the learned potential PET-MAD choosing the steps (2 atoms): 11 s on 8 vCPUs (AMD EPYC).", "r²SCAN+rVV10 single point of a molecule in the DFT code, with a search for lower electronic states (2 atoms): 17 s on 8 vCPUs (AMD EPYC).", "r²SCAN+rVV10 search for saddles and their ends in the DFT code, with the learned potential PET-MAD choosing the steps (66 atoms): 1,737 s on 16 vCPUs (AMD EPYC).", "rev-vdW-DF2 single point, with a search for lower electronic states, 2 runs (64 to 66 atoms): 225 to 537 s each on 16 vCPUs (AMD EPYC, AMD EPYC 9755).", "RPBE single point, with a search for lower electronic states, 2 runs (64 to 66 atoms): 507 to 707 s each on 16 vCPUs (Intel Xeon, Intel Xeon 6975P-C).", "rev-vdW-DF2 single point of a molecule in the DFT code, with a search for lower electronic states (2 atoms): 9 s on 8 vCPUs (AMD EPYC).", "RPBE single point of a molecule in the DFT code, with a search for lower electronic states (2 atoms): 6 s on 8 vCPUs (AMD EPYC).", "rev-vdW-DF2 single points on 3 structures in the DFT code, with a search for lower electronic states (66 atoms): 911 s on 16 vCPUs (AMD EPYC).", "RPBE single points on 3 structures in the DFT code, with a search for lower electronic states (66 atoms): 1,000 s on 16 vCPUs (AMD EPYC).", "r²SCAN+rVV10 force constants by finite differences in the DFT code, 4 runs (64 to 66 atoms): 278 to 1,053 s each on 16 vCPUs (AMD EPYC).", "r²SCAN+rVV10 force constants by finite differences in the DFT code (2 atoms): 25 s on 8 vCPUs (AMD EPYC)."]}